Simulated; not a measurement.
{"formula": "BeP2", "space_group": "C2/c", "property": "point defect", "of": {"defect": "Be vacancy", "site": ["Be", "8f", 0.0835, 0.1864, 0.0765]}, "method": {"name": "r²SCAN supercell at one k-point, searched from several starting structures in PBEsol, corrected for its size, and set against HSE06's band edges", "program": "VASP 6.6.1, with our DFT code for the band edges and the permittivity, and pydefect 0.10.1 for the correction", "known_error": "This sort of defect wasn't checked systematically, but donors' levels deeper than 0.1 eV were 0.4 eV from measured ones on average, and anion vacancies' 0.6 eV; formation energies were 0.5 eV off for Schottky and Frenkel pairs, nearly all in halides, and a like calculation of neutral oxygen vacancies was 0.8 eV off."}, "notes": ["Two or more of the vacancy's holes can bond the anions around it in many ways, and the search began from few of those. In our tests on cations' vacancies a wider one lowered some states by over 1 eV, and changed the stable charges of 25 of 38, mostly by adding a positive one low in the gap. So at the charges that hold that many holes the energy may be too high, and a stable charge or a level may be missing or wrong."], "caution": "Some of these results are doubtful; see the notes after them.", "values": {"host_band_gap_eV": 1.55, "stable_charges": [0, -1, -2], "further_charges_may_be_stable": true, "transition_levels": [{"charges": "0/-1", "above_valence_band_eV": null, "below_conduction_band_eV": null}, {"charges": "-1/-2", "above_valence_band_eV": 1.47, "below_conduction_band_eV": 0.08}], "formation_energy_with_fermi_level_at_valence_band_top_eV": {"0": null, "-1": 2.62, "-2": 4.09}, "formation_energy_with_fermi_level_in_mid_gap_eV": 1.85, "growth_for_these_energies": {"favours_the_defect": "most", "chemical_potentials_from_elements_at_0_K_eV": {"Be": -1.2}, "in_equilibrium_with": ["elemental P"]}, "opposite_growth": {"chemical_potentials_from_elements_at_0_K_eV": {"Be": -0.23}, "in_equilibrium_with": ["solid Be₃P₂ (structure by analogy)"], "adds_to_formation_energy_eV": 0.97}, "unpaired_electrons": {"0": 0, "-1": 1, "-2": 0}}, "structure": {"cell": {"a": 10.041, "b": 10.04, "c": 7.923, "beta": 108.42}, "sites": [["Be", "8f", 0.0835, 0.1864, 0.0765], ["Be", "8f", 0.1703, 0.4394, 0.4269], ["P", "4e", 0, 0.067, 0.25], ["P", "4e", 0, 0.5578, 0.25], ["P", "8f", 0.0807, 0.312, 0.5796], ["P", "8f", 0.1659, 0.064, 0.9158], ["P", "8f", 0.2462, 0.3122, 0.2531]], "relaxed_in": "r²SCAN", "starting_structure": "a calculated one from the Materials Project"}, "ground_state": {"method": "r²SCAN", "program": "our DFT code", "energy_above_hull_meV_per_atom": 0, "magnetic_order": "none"}, "notes_on_the_results": {"notes": ["Charges from +2 to −2 were calculated, in a supercell of 72 atoms whose images lie 10.0 Å apart. There, at one mean-value k-point, away from Γ, VASP relaxed 15 defect structures with PBEsol, and then, with r²SCAN, the best at each charge that the defect held. A relaxation stops, often at its first step in the second functional, once it is predicted to gain under 4 meV more in the first or 8 meV in the second, and that gain is counted. One that runs out of steps may have up to 50 meV left. The size correction (after Kumagai and Oba) uses a static permittivity of 9.2 to 9.4 by axis. Of two sites it is on the one that is lowest at a charge of 0, by 0.47 eV in PBEsol. Its other charges were started only there, and on another site its levels may differ.", "Aligned by the mean electrostatic potential, HSE06's valence-band top lies 0.36 eV below r²SCAN's, and its conduction-band bottom 0.12 eV above r²SCAN's, whose gap is 1.07 eV with the supercell's settings. Unless it is said below, a deep level stays put while those edges move, so its depth changes by that edge's shift.", "At a charge of 0 the hole has a wide orbital made of the band's own states, so that hole's energy is counted from the valence-band top, and moves with it from r²SCAN to HSE06. It isn't clear whether one of its orbitals shifts with a band edge from r²SCAN to HSE06, which leaves its acceptor level (between 0.14 and 0.85 eV above the valence-band top) unsettled.", "At a charge of 0, its 4 nearest P (at first 2.12 to 2.19 Å away) move by up to 0.3 Å inwards. At a charge of −1, with one unpaired electron and 56% of the atoms' spin on two P, its 4 nearest P (at first 2.12 to 2.19 Å away) move about 0.1 Å inwards. At a charge of −2, its 4 nearest P (at first 2.12 to 2.19 Å away) move about 0.1 Å inwards.", "That near the conduction-band bottom, and at so high a charge, (−1/−2) may not lie in the gap at all, given the error of the correction for the cell's size.", "These numbers aren't settled, and are only for information. With the Fermi level at the valence-band top, the formation energy came out at 2.73 eV at a charge of +1 and 2.48 eV at 0. Counted from the valence-band top, the runs put the level (0/−1) at 0.14 eV.", "With the Fermi level at the valence-band top, the formation energy is 3.42 eV at a charge of +2. By these runs that charge is never stable, and in a larger cell the defect may not keep it.", "The level (−1/−2) lies inside r²SCAN's own conduction band, and would leave the gap if it moved with that edge to HSE06's.", "The remaining notes are on the crystal's structure and ground state.", "At its size, the gap in r²SCAN is typically 20 to 40% too narrow, by our tests, and can be under half the real one."]}, "run_times": {"this_property": ["Our DFT code, r²SCAN single point (24 atoms, 32 k-points): 19 s on 4 vCPUs (Intel Xeon).", "Our DFT code, HSE06 single point with band energies (24 atoms, 45 k-points, bands at 4 k-points): 2.4 min on 16 vCPUs (AMD EPYC).", "Our DFT code, r²SCAN single point with band energies (24 atoms, 48 k-points, bands at 4 k-points): 22 s on 4 vCPUs (Intel Xeon).", "Our DFT code, r²SCAN DFPT Γ-point phonons, permittivity and Born charges with their ground state (24 atoms, 60 k-points, further k-points of its own for the field's response): 52 s on 16 vCPUs (AMD EPYC).", "pydefect, finite-size charge corrections, 15 runs: 2 to 3 s each on 4 vCPUs, summing to 32 s.", "Its runs, timed or not, include those on the perfect crystal, and any on an element, but not those behind its hull of competing phases."]}}